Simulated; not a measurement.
{"formula": "Y3Au3Sb4", "space_group": "I-43d", "property": "point defect", "of": {"defect": "Y vacancy"}, "method": {"name": "HSE06 supercell at one k-point, with the atoms held where r²SCAN left them after a search in PBEsol, and corrected for its size", "program": "VASP 6.6.1, with our DFT code for the band gap and the permittivities, our DFT code for the step to the valence-band top, and pydefect 0.10.1 for the correction", "known_error": "This sort of defect wasn't checked systematically, but donors' levels deeper than 0.1 eV were 0.3 eV from measured ones on average, and anion vacancies' 0.5 eV. Any check of this hybrid's levels against measurement, here or in the notes, used r²SCAN's step from the supercell's highest filled level to the valence-band top. None was repeated with the hybrid's own step, which is used here. That step is calculated in our DFT code, and is taken to be the same in VASP."}, "notes": ["At a charge of −1 or above, the vacancy's holes can bond the anions around it in many ways. So further starting structures brought those anions together, or moved one towards the empty site. The most promising new structures, if any, were also relaxed in r²SCAN, and count where it finds them clearly lower. A still lower one isn't ruled out.", "Only the nearest neighbours are listed, so longer bonds may be left out."], "caution": "Some of these results are doubtful; see the notes after them.", "structure": {"cell": {"a": 9.908}, "sites": [["Y", "12a", 0.375, 0, 0.25], ["Au", "12b", 0.875, 0, 0.25], ["Sb", "16c", 0.0867, 0.0867, 0.0867]], "relaxed_in": "r²SCAN", "starting_structure": "a measured one from the Crystallography Open Database"}, "values": {"host_band_gap_eV": 0.97, "stable_charges": [0, -1, -3], "further_charges_may_be_stable": true, "transition_levels": [{"charges": "0/-1", "above_valence_band_eV": null, "below_conduction_band_eV": null}, {"charges": "-1/-3", "above_valence_band_eV": 0.49, "below_conduction_band_eV": 0.48}]}, "ground_state": {"method": "r²SCAN", "program": "our DFT code", "energy_above_hull_meV_per_atom": 0, "magnetic_order": "none"}, "notes_on_the_results": {"notes": ["Charges from +1 to −3 were calculated, in a supercell of 60 atoms whose images lie 9.9 Å apart. There, at one mean-value k-point, away from Γ, VASP relaxed 29 defect structures with PBEsol, and then, with r²SCAN, the best at each charge that the defect held. A relaxation stops, often at its first step in the second functional, once it is predicted to gain under 4 meV more in the first or 8 meV in the second, and that gain is counted. One that runs out of steps may have up to 50 meV left. The size correction (after Kumagai and Oba) uses a static permittivity of 31.", "VASP then ran HSE06 on four of the defect's structures and on the perfect cell, with the atoms held. Those are the states that were stable in r²SCAN or might become so, and the hybrid hasn't tested any other charge. The valence-band top is the perfect cell's highest level, moved by HSE06's own step from its k-point to the true top, and the gap of 1.0 eV is HSE06's by our DFT code. These values leave out spin–orbit coupling, which narrows the ground state's gap by 0.07 eV. The step from the perfect cell's highest filled level to the valence-band top is 0.14 eV, by two HSE06 runs in our DFT code on r²SCAN's structures: the perfect supercell at its one k-point, and the crystal's own cell on a k-mesh. Having only one k-point shifts that level, usually downwards through the exact exchange, and counting the step from it cancels that error.", "A carrier is widely spread in the hybrid. In so small a cell its exchange with itself and the size correction then make its level too deep, so that isn't settled. In our tests such acceptors came out 0.15 to 0.35 eV deeper than measured.", "A hybrid can put a charge's structures and spins in another order than r²SCAN does, and tends to favour bonds between anions. So any other one that r²SCAN had relaxed was to be repeated too, if by r²SCAN's differences of energy it would come within 0.2 eV of being stable in HSE06, within 0.5 eV at a charge that HSE06 hadn't yet run, or within 0.8 eV where it has more such bonds than r²SCAN's choice. Two such states at a charge of +1 were left out, since r²SCAN holds their carriers only loosely. One of them may be stable all the same. No other came so near.", "As the Fermi level rises through the gap, the defect's charge goes from 0 to −1, then −3. (0/−1) isn't settled, and came out 0.20 eV above the valence-band top and 0.77 eV below the conduction-band bottom. (−1/−3) lies 0.49 eV above the valence-band top and 0.48 eV below the conduction-band bottom. It takes more than one electron at once (negative U), and there the charge −2 lies 0.15 eV higher. No positive state was found to be stable in the gap.", "Counting from the valence-band top, the study from r²SCAN's energies, in the same gap, has (0/−1) at 0.14 eV; (−1/−3) at 0.53 eV.", "At a charge of −3, its 4 nearest Au (at first 3.03 Å away) move by under 0.05 Å on average, and its 8 nearest Sb (at first 3.39 to 3.47 Å away) move by under 0.05 Å on average. At a charge of −1, one Sb atom nearby moves 1.3 Å towards the site, and then has 3 Au at 2.69 to 2.76 Å, 1 Sb at 3.10 Å and 2 Y at 3.11 to 3.16 Å. At a charge of 0, with one unpaired electron, one Sb atom nearby moves 1.3 Å towards the site, and then has 3 Au at 2.70 to 2.77 Å, 1 Sb at 3.08 Å and 2 Y at 3.12 to 3.15 Å.", "At a charge of 0 a carrier has a wide orbital, which in so small a cell gains up to 0.09 eV too much by exchange with itself, so it may be bound that much less.", "The remaining notes are on the crystal's structure and ground state.", "Without spin–orbit coupling, a narrow gap in r²SCAN of a compound of Sb, Te, Hg or Tl can be too wide as well as too narrow."]}, "run_times": {"this_property": ["Our DFT code, r²SCAN single point (20 atoms, 3×3×3 k-mesh): 10 s on 4 vCPUs (AMD EPYC).", "Our DFT code, HSE06 single point with band energies (20 atoms, 32 k-points, bands at 1 k-point): 2.7 min on 16 vCPUs (AMD EPYC).", "Our DFT code, r²SCAN single point with band energies (20 atoms, 32 k-points, bands at 4 k-points): 15 s on 4 vCPUs (AMD EPYC).", "Our DFT code, r²SCAN DFPT Γ-point phonons, permittivity and Born charges with their ground state (20 atoms, 4×4×4 k-mesh, further k-points of its own for the field's response): 4.9 min on 16 vCPUs (AMD EPYC).", "pydefect, finite-size charge corrections, 36 runs: 2 to 4 s each on 4 vCPUs, summing to 83 s.", "Our DFT code, HSE06 single point of the perfect supercell for the step to the valence-band top (60 atoms, 1 k-point): 24 s on 16 vCPUs (Intel Xeon).", "Our DFT code, HSE06 single point with band edges for the step to the valence-band top (20 atoms, 64 k-points): 47 s on 16 vCPUs (Intel Xeon).", "Its runs, timed or not, include those on the perfect crystal, and the semilocal search for the defect's structures."]}}